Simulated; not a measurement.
{"formula": "Rb2UF6", "space_group": "Cmcm", "property": "surface energy and band edges", "of": {"face": "(0 0 1)", "terminations": ["F, with half a plane of Rb at 0.35 Å and UF4 at 2.23 Å beneath it as cut", "F, with half a plane of Rb at 0.32 Å and UF4 at 2.19 Å beneath it as cut"]}, "method": {"name": "r²SCAN+U (U = 1 eV on uranium) on a slab", "program": "dft"}, "notes": ["The cut isn't flat, but goes round some atoms.", "The cut breaks 18.9 Rb–F (2.89 to 3.09 Å) and 4.7 U–F (2.43 to 2.44 Å) bonds per nm², for the two new faces together.", "The slab's two sides differ, so its energy and stress are their means, and any pair of numbers is in the order of the terminations.", "With a U, the d or f electrons at a face may have several states, and no other was sought.", "The slab is bare and stoichiometric. A learned potential (PET-OMat) chose its cut.", "The values leave out spin–orbit coupling.", "The remaining notes are on the crystal's structure and ground state.", "A real form can lie above another if it is made at high pressure or temperature. DFT can also misrank two forms, as r²SCAN puts rutile above anatase, and hcp Co above bcc.", "The ground state's moments on uranium are the spins alone, without the orbital moments that spin–orbit coupling brings. The real moments on uranium, and their order, may be quite different, or they may vanish.", "In our tests on UO₂, CeO₂ and CeF₃, the gap in r²SCAN+U was about 1 to 3 eV too narrow (against the measured gaps in Chen and Kaltsoyannis, J. Phys. Chem. C 126, 11426, 2022; Lukens et al., Chemical Science, 2023; and Itoh et al., Journal of Luminescence, 2009).", "With spin–orbit coupling a gap in r²SCAN+U is usually too narrow, so it needn't be nearer the real one than the gap without.", "r²SCAN+U can choose the wrong magnetic order, or give one to a crystal that really has none."], "caution": "Some of these results are doubtful; see the notes after them.", "structure": {"cell": {"a": 6.961, "b": 12.165, "c": 7.52}, "sites": [["Rb", "8f", 0, 0.1564, 0.0009], ["U", "4c", 0, 0.4476, 0.25], ["F", "8f", 0, 0.3984, 0.5437], ["F", "8g", 0.1951, 0.2978, 0.25], ["F", "8g", 0.2013, 0.0072, 0.25]], "relaxed_in": "r²SCAN+U (U = 1 eV on uranium)", "starting_structure": "a measured one from the Crystallography Open Database", "slab": {"atoms": 54, "thickness_A": 22.6, "surface_cell": {"a": 6.96, "b": 7.01, "gamma": 119.8}}}, "values": {"mean_surface_energy_J_per_m2": null, "ionisation_energy_eV": null, "electron_affinity_eV": null}, "ground_state": {"method": "r²SCAN+U", "program": "dft", "energy_above_hull_meV_per_atom": 8, "magnetic_order": "ferromagnetic", "kind_of_order_is_decided_in_this_method": false}, "notes_on_the_results": {"notes": ["As cut, the slab has an electric field inside, from a polar cut or from charge that passes between its sides, and it wasn't relaxed. Another termination of this face needn't have one. Such a field tilts a slab's levels, and makes its energy depend on its thickness. So its figures are unreliable, and none is given as a value.", "The remaining notes are on the crystal's structure and ground state.", "The crystal lies 8 meV per atom above another structure of this formula, one built by analogy with a form of K₂UF₆, in space group Immm.", "The magnetic order is undecided, since the lowest states are too close to rank with confidence.", "An order of the f orbitals shifts atoms by up to 0.02 Å, which is averaged out in the structure that is given."], "on_the_method": {"known_error": "None applies, since it gives no value."}}, "run_times": {"this_property": ["The learned potential PET-OMat, first guess at the structure, which DFT may not use (18 atoms): 13 s on 4 vCPUs (Intel Xeon).", "The learned potential PET-OMat, screening and relaxations of candidate slabs, 4 runs (at most 96 atoms): from 86 s (1 face) to 7.1 min (13 faces) on 16 vCPUs (AMD EPYC), summing to 13 min.", "r²SCAN+U single point, with its SCF unconverged, 2 runs (90 atoms, spin-polarised, cell with vacuum): 38 min (6 k-points) and 49 min (9 k-points) on 16 vCPUs (AMD EPYC).", "r²SCAN+U single point, 2 runs (90 atoms, spin-polarised, cell with vacuum): 39 min (6 k-points) and 46 min (9 k-points) on 32 vCPUs (Intel Xeon).", "r²SCAN+U single point, 5 runs (18 atoms, spin-polarised): from 89 s to 5.5 min (both of those: 36 k-points) on 4 vCPUs, summing to 13 min.", "r²SCAN+U single point, 7 runs (spin-polarised, cell with vacuum): from 63 s (36 atoms, 4 k-points) to 9.2 min (90 atoms, 6 k-points) on 16 vCPUs, summing to 24 min.", "r²SCAN+U relaxation in a fixed cell, 6 runs (spin-polarised): from 3.6 min (18 atoms, 36 k-points, 6 steps) to 86 min (90 atoms, 6 k-points, cell with vacuum, 9 steps) on 16 vCPUs (AMD EPYC), summing to 3.4 h.", "r²SCAN+U single point with band energies (90 atoms, 6 k-points, bands at 17 k-points, spin-polarised, cell with vacuum): 17 min on 32 vCPUs (Intel Xeon).", "r²SCAN+U single point with band energies (18 atoms, 3×3×3 k-mesh, bands at 1 k-point, spin-polarised): 62 s on 4 vCPUs (AMD EPYC).", "r²SCAN+U single point with band energies (54 atoms, 9 k-points, bands at 20 k-points, spin-polarised, cell with vacuum): 11 min on 16 vCPUs (AMD EPYC).", "HSE06 single point with band energies, 2 runs (18 atoms, 3×3×3 k-mesh, bands at 5 k-points, spin-polarised): 3.9 to 5.0 min each on 16 vCPUs (AMD EPYC).", "PBEsol+U single point, 3 runs (18 atoms, 12 k-points, spin-polarised): 21 to 52 s each on 4 vCPUs, summing to 2.0 min.", "PBEsol+U search for the lowest filling of the orbitals (18 atoms, 12 k-points, spin-polarised, light settings): 3.9 min on 4 vCPUs (AMD EPYC).", "HSE06 single point, 2 runs (4 k-points, spin-polarised, cell with vacuum): 2.1 h (36 atoms) and 2.2 h (54 atoms) on 16 vCPUs (AMD EPYC).", "Together these used 216 vCPU-hours.", "These runs were for 4 cuts of its faces together."]}}